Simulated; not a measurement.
{"material": "Os in Ti", "family": "solutes and basal stacking faults in ruthenium and titanium", "design": {"metal": "Ti", "solute": "Os"}, "method": "The DFT code. r²SCAN with PAW at 420 eV and Gaussian smearing of 0.2 eV, extrapolated to none. Periodic stacks of six basal layers of four atoms, with and without the intrinsic fault I₂, have their atoms relaxed in a fixed cell, on a mesh of 17×17×6 k-points in Ru and 15×15×6 in Ti. A solute's volume comes from the stress in a crystal of 96 atoms, which the learned potential PET-OMat (for Ru) or PET-MAD (for Ti) relaxes first. V, Cr, Mn, Fe and Co are given a starting spin. If that potential finds that a rattle lowers any stack with the solute, all four start from its rattled minima, on a coarser mesh.", "check_against_measurements": {"summary": "No measured slope was found for any hcp metal, so the checks are on others. Five solutes' slopes in Cu and Ag were off by 60% of their size, and the ratio between two pure fcc metals' faults by about 30%. A sixth slope, of Mg in Al (Kritzinger 1967), whose measured change is within its own error, was missed by 36 mJ/m² for each at.%. The one hcp metal with a measured fault, Co, came out with the wrong sign (−75 mJ/m², against 27, Korner 1983), and so isn't offered.", "properties": {"slope of the stacking-fault energy": {"bar": "unchecked", "least_change_taken_as_resolved": "20 mJ/m² per at.%"}}}, "no_result": "In the learned potential PET-MAD, two layers of a stack slide 0.9 Å over each other, so it no longer has the stacking that was meant.", "run_times": ["r²SCAN lattice constants in the DFT code (2 atoms): 86 s on 16 vCPUs (Intel Xeon).", "r²SCAN equation of state in the DFT code (2 atoms): 23 s on 16 vCPUs (Intel Xeon).", "vibrations with the learned potential PET-MAD (96 atoms): 45 s on 16 vCPUs (AMD EPYC).", "search for sites, and vibrations, with the learned potential PET-MAD (96 atoms): 122 s on 16 vCPUs (Intel Xeon).", "r²SCAN relaxation, 3 runs (24 to 96 atoms): 23 to 885 s each on 16 vCPUs (AMD EPYC).", "r²SCAN relaxation (24 atoms): 325 s on 60 vCPUs (AMD EPYC).", "search for states of lower symmetry with the learned potential PET-MAD (24 atoms): 44 s on 16 vCPUs (AMD EPYC)."]}